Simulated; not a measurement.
{"formula": "Mg4PdPt15", "space_group": "P4/mmm", "property": "electric field gradients and quadrupole couplings", "method": {"name": "r²SCAN", "program": "dft", "known_error": "In our tests on 74 crystals, 83 quadrupole couplings of various elements lay typically 10% from the measured ones, and within 25% four times in five, though small ones can be far off."}, "notes": ["Spin–orbit coupling is left out, which can move the gradients at and beside Pt. In our tests it moved some heavy elements' by next to nothing, and Bi's in Bi₂Se₃ by over half."], "caution": "Some of these results are doubtful; see the notes after them.", "values": {"sites": null}, "structure": {"cell": {"a": 3.921, "c": 19.705}, "sites": [["Mg", "2g", 0, 0, 0.2006], ["Mg", "2g", 0, 0, 0.4003], ["Pd", "1a", 0, 0, 0], ["Pt", "1c", 0.5, 0.5, 0], ["Pt", "2e", 0, 0.5, 0.5], ["Pt", "2h", 0.5, 0.5, 0.2003], ["Pt", "2h", 0.5, 0.5, 0.3998], ["Pt", "4i", 0, 0.5, 0.101], ["Pt", "4i", 0, 0.5, 0.3002]], "relaxed_in": "r²SCAN", "starting_structure": "a calculated one from the Alexandria database"}, "ground_state": {"method": "r²SCAN", "program": "dft", "energy_above_hull_meV_per_atom": 0, "magnetic_order": "none"}, "notes_on_the_results": {"notes": ["The gradients are for atoms at rest. Vzz is the tensor's principal value of largest size, in 10²¹ V/m², and η its asymmetry. A site's number counts its element's sites in the structure's order. None is given as a value, since a gradient at Pt didn't settle.", "The gradient at Pt1 didn't settle, since its Vzz of about +0.45 changes by 0.28 on a coarser mesh of k-points.", "At Pt2, Vzz = −9.31 at right angles to c and η = 0.15.", "At Pt3, Vzz = −10.9 along c and η = 0.", "At Pt4, Vzz = −10.8 along c and η = 0.", "At Pt5, Vzz = −4.40 at right angles to c and η = 0.58.", "At Pt6, Vzz = −10.9 at right angles to c and η = 0.21.", "By Löwdin's projections, Pt3's d orbitals hold 9.08 electrons, and dxy + dx²−y² − (dxz + dyz)/2 − dz² is +0.14, with z along the axis of Vzz; Pt4's d orbitals hold 9.09 electrons, and dxy + dx²−y² − (dxz + dyz)/2 − dz² is +0.14, with z along the axis of Vzz; Pt6's d orbitals hold 9.09 electrons, and dxy + dx²−y² − (dxz + dyz)/2 − dz² is +0.14, with z along the axis of Vzz. These counts move charge from anions to cations, so they compare only between sites with like neighbours, and to about 0.03 electron. A positive imbalance makes Vzz more positive, but uneven p orbitals, which aren't counted, often outweigh it.", "Vzz at other sites: Mg1 −0.11, Mg2 −0.01, Pd −2.39.", "At another element's site that isn't called unsure, a coarser mesh of k-points may change the gradient by up to a quarter, or by 0.04 × 10²¹ V/m² where it is small."]}, "run_times": {"this_property": ["r²SCAN single point with electric field gradients, 2 runs (20 atoms, 800 eV cutoff): 38 s (324 k-points) and 80 s (676 k-points) on 16 vCPUs (Intel Xeon).", "r²SCAN single point (20 atoms, 864 k-points): 34 s on 16 vCPUs (AMD EPYC).", "Together these used 41 vCPU-minutes."]}}